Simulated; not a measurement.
{"formula": "Cd2SnS4", "space_group": "I-4", "property": "Mössbauer parameters", "of": {"nucleus": "119Sn"}, "method": {"name": "r²SCAN+rVV10", "program": "dft", "known_error": "In our tests its isomer shifts missed 27 measured ones by 0.12 mm/s on average, and its splittings were typically a quarter off, and too large for tin(II)."}, "notes": ["The parameters are for atoms at rest. Velocities are for the γ ray of 23.87 keV. The splitting has the sign of eQVzz, for the excited level's tabulated quadrupole moment Q of −132 mb (Stone, IAEA, INDC(NDS)-0833, 2021).", "The isomer shift is against CaSnO₃ or SnO₂, from the density at the nucleus by a straight line that is fitted to the measured shifts of 27 sites. How well it ranks similar crystals hasn't been tested.", "Spin–orbit coupling is left out, which can move the gradients at and beside Sn. In our tests it moved some heavy elements' by next to nothing, and Bi's in Bi₂Se₃ by over half.", "The remaining notes are on the crystal's structure and ground state.", "The gap in r²SCAN+rVV10 is typically 20 to 30% too narrow, by our tests."], "values": {"sites": {"Sn": {"isomer_shift_mm_per_s": 1.32, "quadrupole_splitting_mm_per_s": 0.1, "Vzz_1e21_V_per_m2": -1.21, "asymmetry": 0, "Vzz_axis": "along c"}}}, "structure": {"cell": {"a": 5.589, "c": 11.254}, "sites": [["Cd", "2a", 0, 0, 0], ["Cd", "2c", 0, 0.5, 0.25], ["Sn", "2b", 0, 0, 0.5], ["S", "8g", 0.2153, 0.2626, 0.6319]], "relaxed_in": "r²SCAN+rVV10", "starting_structure": "a calculated one from the Open Quantum Materials Database"}, "ground_state": {"method": "r²SCAN+rVV10", "program": "dft", "energy_above_hull_meV_per_atom": 40, "magnetic_order": "none"}, "notes_on_the_results": {"notes": ["By Löwdin's projections, Sn's valence shell holds 1.17 s and 2.01 p electrons, of which the p orbital along the axis of Vzz holds 0.65 electrons, and the two across it 0.68 each on average. These counts move charge from anions to cations, so they compare only between sites with like neighbours, and to about 0.03 electron. In our tests an imbalance of under 0.2 electron followed the gradient poorly. In a few test crystals an s electron was worth about +3.6 mm/s of shift, and a p electron −0.4."]}, "run_times": {"this_property": ["r²SCAN+rVV10 single point with electric field gradients (7 atoms, 245 k-points): 45 s on 4 vCPUs (Intel Xeon).", "r²SCAN+rVV10 single point (7 atoms, 245 k-points): 42 s on 4 vCPUs (Intel Xeon).", "Together these used 5.8 vCPU-minutes."]}}